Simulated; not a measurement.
{"formula": "C10H17IO5", "space_group": "P2_1", "property": "Bader charges", "method": {"name": "r²SCAN+rVV10, with Bader's analysis of the density", "program": "our DFT code", "known_error": "In our tests on over 100 crystals, our DFT code's and VASP's mean charges of an element differed by 0.01 e in the median, and by about 0.3 e at most, in perchlorates, where our DFT code's match a calculation with all the electrons."}, "notes": ["Sites are numbered by element in the order of the structure's list, and are given only where an element's atoms differ by 0.05 e or more.", "A Bader charge is not an oxidation state: in a salt it's usually smaller, and in an alloy it also counts how the atoms share the space.", "Our own script averages the atoms' charges, and gives any maximum of the density on a bond between two like atoms of a non-metal or metalloid to those atoms.", "The values leave out spin–orbit coupling.", "The remaining notes are on the crystal's structure and ground state.", "In a crystal of molecules, the gap in r²SCAN+rVV10 was typically 35 to 45% narrower than by G₀W₀ in our tests.", "With spin–orbit coupling a gap in r²SCAN+rVV10 is usually too narrow, so it needn't be nearer the real one than the gap without."], "structure": {"cell": {"a": 8.116, "b": 10.34, "c": 8.172, "beta": 117.87}, "sites": [["C", "2a", 0.0398, 0, 0.4218], ["C", "2a", 0.0517, 0.8521, 0.2139], ["C", "2a", 0.0814, 0.3559, 0.9914], ["C", "2a", 0.1371, 0.0591, 0.3197], ["C", "2a", 0.142, 0.7211, 0.2786], ["C", "2a", 0.1784, 0.9598, 0.6173], ["C", "2a", 0.3039, 0.1446, 0.4375], ["C", "2a", 0.3067, 0.0737, 0.7152], ["C", "2a", 0.3733, 0.3646, 0.5198], ["C", "2a", 0.4389, 0.0377, 0.9118], ["H", "2a", -0.009, 0.8567, 0.648], ["H", "2a", 0.0094, 0.3257, 0.0688], ["H", "2a", 0.0367, 0.645, 0.2352], ["H", "2a", 0.0385, 0.1153, 0.2], ["H", "2a", 0.0664, 0.5634, 0.5746], ["H", "2a", 0.1349, 0.4537, 0.0344], ["H", "2a", 0.1989, 0.291, 0.0231], ["H", "2a", 0.2233, 0.7191, 0.4292], ["H", "2a", 0.235, 0.7008, 0.2193], ["H", "2a", 0.2248, 0.1596, 0.7101], ["H", "2a", 0.2672, 0.8825, 0.6092], ["H", "2a", 0.3023, 0.4576, 0.4936], ["H", "2a", 0.3637, 0.0103, 0.987], ["H", "2a", 0.4007, 0.1483, 0.3783], ["H", "2a", 0.4549, 0.3484, 0.6685], ["H", "2a", 0.4656, 0.3642, 0.4563], ["H", "2a", 0.4675, 0.4602, 0.0816], ["O", "2a", 0.0504, 0.39, 0.6883], ["O", "2a", 0.0883, 0.919, 0.7202], ["O", "2a", 0.1966, 0.9466, 0.2621], ["O", "2a", 0.2314, 0.2684, 0.4357], ["O", "2a", 0.4125, 0.0987, 0.6191], ["I", "2a", 0.3806, 0.6949, 0.9356]], "relaxed_in": "r²SCAN+rVV10", "starting_structure": "a measured one from the Crystallography Open Database"}, "values": {"mean_charges_e": {"C": 0.43, "H": 0.08, "O": -1.13, "I": 0.03}, "charges_of_unlike_sites_e": {"C1": 0.5, "C2": 0.95, "C3": -0.02, "C4": 0.5, "C5": -0.03, "C6": 0.54, "C7": 1.06, "C8": 0.5, "C9": 0.45, "C10": -0.19, "H1": 0.62, "H2": 0.05, "H3": 0.04, "H4": 0.04, "H5": 0.05, "H6": 0.02, "H7": 0.01, "H8": 0.01, "H9": 0.05, "H10": 0.06, "H11": 0.01, "H12": 0.04, "H13": 0.1, "H14": 0.05, "H15": 0.06, "H16": 0.04, "H17": 0.08, "O1": -1.09, "O2": -1.18, "O3": -1.1, "O4": -1.15, "O5": -1.12}, "mean_basin_volumes_Å3": {"C": 7.3, "H": 6.5, "O": 14.0, "I": 45.1}}, "ground_state": {"method": "r²SCAN+rVV10", "program": "our DFT code", "energy_above_hull_meV_per_atom": 207, "magnetic_order": "none"}, "run_times": {"this_property": ["Our DFT code, r²SCAN+rVV10 single point with Bader charges (66 atoms, 60 k-points): 45 s on 16 vCPUs (Intel Xeon)."]}}